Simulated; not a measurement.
{"property": "hyperfine couplings of a paramagnetic defect, as ESR and ENDOR would see them", "host": "bixbyite In₂O₃", "formula": "In2O3", "defect": "a vacancy of In next to an interstitial H", "symbol": "v_In–H_i", "charge": -1, "spin_S": "1/2", "lies_on": "site 2 of In's 2 kinds (6 O at a mean 2.19 Å in the crystal)", "method": "Every coupling is calculated by DFT, and not measured, in the plane-wave PAW program VASP 6.6.1 (a patched build), with the tensors as in Szász, Hornos, Marsman and Gali (Phys. Rev. B 88, 075202). Each is under its method's name: the screened hybrid HSE06; DD-PBE0, an unscreened hybrid with a share of 1/ε∞ = 0.232 of exact exchange (with ε∞ from r²SCAN in our DFT code); the meta-GGA r²SCAN; or the GGA PBEsol. With less exact exchange a trapped carrier tends to spread further. The cell has 160 sites, on r²SCAN's lattice from our DFT code, with the Γ point alone, a cutoff of 400 eV and the PAW files H, In_d and O. The starting structure and the spin came from an earlier search over sites, shapes and spins, in r²SCAN and HSE06 in our DFT code. HSE06 relaxed it at that spin, aiming at forces under 0.05 eV/Å. Each method was then made self-consistent at that one structure and spin, from HSE06's orbitals. The contact term includes VASP's perturbative term for the core's polarisation at O, which VASP finds with a GGA's potential in every method. It leaves out the frozen core's polarisation at In. The calculation is scalar-relativistic, with no spin–orbit coupling, and so has no g shift and no orbital term. It has no vibrations either. Nuclear spins, moments and abundances are from EasySpin's table, after Stone (IAEA INDC(NDS)-0658 and 0650).", "lab_check": "For nuclei other than transition-metal guests' own, the method passed its check against 73 measured couplings of 45 centres: HSE06's median error in a coupling's size was 7%, with 65 within 30%. DD-PBE0's was 7%, r²SCAN's 10% and PBEsol's 19%. HSE06's median error in 16 measured quadrupole couplings' sizes was 8%, and 58 of 71 centres had the point group of their source's model. Signs weren't checked, and many of the measured values were read from abstracts or from others' tables. Another 8 measured centres have no finished calculation.", "known_error": "In tests in HSE06 on a few centres, the largest coupling of the atom with the most spin changed by up to 7% in a cell twice as large (5 centres, in SiC, AlN, Si₃N₄ and HfO₂), by up to 3% with a higher cutoff and finer grids (9 centres), and by under 1% when relaxed further (10). In the first two of those tests, weaker couplings changed by up to 11% and 6%. All of those were at the Γ point. For five more centres in smaller cells of InGaZnO₄, In₂O₃ and ZnO, three of them at a mean-value point, the higher cutoff and finer grids changed none by over 4%. In narrower gaps the spin reaches further, and the errors are larger: for Se⁺ in Si, in PBEsol, 512 sites on a mesh changed the nearest Si's coupling by about 20%, and a weaker one by over a factor of two. Each PAW file was tested on a few small radicals or free ions, against all-electron X2C in PySCF in the same functional, with the coupling's operator by our own code. Each isotope below has VASP's error in a for the worst test with s-like spin, and for the worst with pure p or d spin, whose a comes from polarisation alone, where there was such a test. Those errors are percentages of the all-electron HSE06 value, and a positive one lies on the side away from zero. With p or d spin, much of r²SCAN's and PBEsol's difference from HSE06 in a is this error in the core's treatment, so b and the atoms' spins compare the functionals more fairly. The field gradients weren't tested in that way. Quadrupole couplings of B, Zn, Ga, Ge and In may be somewhat off. Searching 61 defects again, with three times the random moves, found a lower state at 7 of their 183 stable charges (4%).", "definitions": "Couplings are for H = S·A·I, with the state's whole spin S, and include the sign of the isotope's magnetic moment. The isotropic part a is the contact term. The axial part b is half of the dipolar principal value of largest size, so an axial tensor has a + 2b along its axis and a − b across it. At g = 2, 28.0 MHz splits a line by 1 mT. Vzz is the electric field gradient's principal value of largest size, and η is |Vxx − Vyy|/|Vzz|. In the methods other than HSE06, b and Vzz are from the principal values whose axes lie nearest to HSE06's. An atom's spin is the net spin, in electrons, of all the space that is nearer to it than to any other atom, so a vacancy's is shared among its neighbours. The parts by angular momentum are those within its PAW sphere, which misses much of a diffuse orbital and can take in some of a neighbour's. Places are in Å from the defect's middle. They and the axes are in the Cartesian frame of the primitive cell below. A small v is a vacancy.", "notes": ["In the search this charge was never the lowest, at any Fermi level in the gap, so it would be seen only out of equilibrium, as after light or irradiation."], "structure_in_HSE06": {"in_words": "One H lies between the sites, with 1 O at 0.98 Å. A 6-fold site of In is empty, 1.29 Å from the H.", "atoms_as_element_x_y_z_spin": ["H -0.19 -0.60 0.16 0.00", "O -0.86 -0.99 0.75 0.00", "O 1.33 -0.97 -1.16 0.02", "O 1.90 1.50 1.28 0.01", "O -1.54 1.51 -1.63 0.01", "O 1.47 1.95 -1.77 0.90", "O -1.15 1.93 1.42 0.00", "In -2.37 -2.31 -0.18 0.00", "In -0.13 -2.31 2.40 0.00", "In -2.31 0.31 2.01 0.00"]}, "spin_on_all_atoms_by_element": {"HSE06": {"H": 0.0, "In": -0.02, "O": 1.02}, "DD-PBE0": {"H": 0.0, "In": -0.02, "O": 1.02}, "r²SCAN": {"H": 0.0, "In": -0.02, "O": 1.03}, "PBEsol": {"H": 0.0, "In": -0.02, "O": 1.02}}, "isotopes": {"¹H": {"I": "1/2", "γ/2π_MHz/T": 42.577, "natural_abundance_percent": 99.9885, "tests_on_radicals": {"with s-like spin": {"all_electron_a_in_HSE06_MHz": 1440, "VASP's_error_percent": {"HSE06": 0, "r²SCAN": 1, "PBEsol": 0}}}}, "¹⁷O": {"I": "5/2", "γ/2π_MHz/T": -5.774, "Q_barn": -0.0256, "natural_abundance_percent": 0.038, "tests_on_radicals": {"with s-like spin": {"all_electron_a_in_HSE06_MHz": -275, "VASP's_error_percent": {"HSE06": 3, "r²SCAN": 15, "PBEsol": 6}}, "with pure p spin": {"all_electron_a_in_HSE06_MHz": -58.8, "VASP's_error_percent": {"HSE06": 5, "r²SCAN": 69, "PBEsol": 19}}, "VASP's_error_in_b_in_HSE06_percent": 2}}, "¹¹⁵In": {"I": "9/2", "γ/2π_MHz/T": 9.386, "Q_barn": 0.77, "natural_abundance_percent": 95.71, "tests_on_radicals": {"with s-like spin": {"all_electron_a_in_HSE06_MHz": 3007, "VASP's_error_percent": {"HSE06": -3, "r²SCAN": 0, "PBEsol": 1}}, "with pure p spin": {"all_electron_a_in_HSE06_MHz": -489, "VASP's_error_percent": {"HSE06": -3, "r²SCAN": 2, "PBEsol": -2}}, "VASP's_error_in_b_in_HSE06_percent": 0}}}, "about_the_shells": "No symmetry was imposed on the runs. The approximate point group has those of the crystal's operations that keep the nearby atoms within 0.07 Å (0.2 Å in a flexible network, if its bonds match), and the main spins and their couplings within 15%, in HSE06 or on a mesh if one was run. Spins and tensors are averaged over it, since the supercell and its k-point often have less symmetry than the defect. Where they split like nuclei by more than that, the group found is too low. A shell is the nuclei of one element that lie about as far from the defect's middle and whose principal values match within about 5% of the largest, by symmetry or by chance. Its values are their mean, and its place, neighbours and axis are those of one of them. Only the defect's own atoms, those with the most spin and the most strongly coupled are given, and none that lies nearly as close to the defect's image in the next cell. The values are for one frozen structure, whose spin can be gathered on fewer atoms than ESR finds. A real centre that hops or tunnels between like distortions shows their average, and one on another of the host's sites may differ.", "approximate_point_group": "C1", "shells": [{"nucleus": "¹H", "count": 1, "role": "the defect's own", "place_Å": "-0.19 -0.60 0.16", "from_the_nearest_atom_with_the_most_spin_Å": 3.6, "neighbours": "1 O at 0.98 Å", "spin_on_each_atom": {"HSE06": -0.001, "DD-PBE0": -0.001, "r²SCAN": -0.001, "PBEsol": -0.001}, "isotropic_a_MHz": {"HSE06": 0.03, "DD-PBE0": 0.03, "r²SCAN": 0.03, "PBEsol": -0.04}, "axial_b_MHz": {"HSE06": 1.65, "DD-PBE0": 1.64, "r²SCAN": 1.48, "PBEsol": 1.22}, "principal_values_in_HSE06_MHz": [3.33, -1.79, -1.46], "axis_of_b_in_HSE06": "0.48 0.68 -0.55"}, {"nucleus": "¹⁷O", "count": 1, "role": "the one with the most spin in HSE06", "place_Å": "1.47 1.95 -1.77", "neighbours": "3 In at 2.18 to 2.29 Å", "spin_on_each_atom": {"HSE06": 0.901, "DD-PBE0": 0.894, "r²SCAN": 0.801, "PBEsol": 0.624}, "spin_in_its_sphere_in_HSE06": {"s": 0.013, "p": 0.716}, "isotropic_a_MHz": {"HSE06": -50.9, "DD-PBE0": -49.3, "r²SCAN": -96.4, "PBEsol": -24.2}, "core's_part_of_a_in_HSE06_MHz": 114, "axial_b_MHz": {"HSE06": -131, "DD-PBE0": -131, "r²SCAN": -119, "PBEsol": -89.9}, "principal_values_in_HSE06_MHz": [-313, 80.4, 80.1], "axis_of_b_in_HSE06": "-0.46 -0.60 0.65", "quadrupole_coupling_eQVzz/h_MHz": {"HSE06": -13.5, "DD-PBE0": -13.4, "r²SCAN": -11.5, "PBEsol": -7.08}, "η_in_HSE06": 0.07}, {"nucleus": "¹¹⁵In", "count": 1, "place_Å": "-0.30 2.80 -2.71", "from_the_nearest_atom_with_the_most_spin_Å": 2.18, "neighbours": "6 O at 2.09 to 2.21 Å", "spin_on_each_atom": {"HSE06": -0.008, "DD-PBE0": -0.008, "r²SCAN": -0.009, "PBEsol": -0.007}, "spin_in_its_sphere_in_HSE06": {"s": -0.004, "p": -0.007, "d": -0.001}, "isotropic_a_MHz": {"HSE06": -103, "DD-PBE0": -102, "r²SCAN": -109, "PBEsol": -116}, "axial_b_MHz": {"HSE06": -3.01, "DD-PBE0": -2.99, "r²SCAN": -3.23, "PBEsol": -2.46}, "principal_values_in_HSE06_MHz": [-109, -101, -98.4], "axis_of_b_in_HSE06": "0.97 -0.17 0.17", "quadrupole_coupling_eQVzz/h_MHz": {"HSE06": -176, "DD-PBE0": -175, "r²SCAN": -158, "PBEsol": -145}, "η_in_HSE06": 0.27}, {"nucleus": "¹¹⁵In", "count": 1, "place_Å": "2.73 0.16 -2.33", "from_the_nearest_atom_with_the_most_spin_Å": 2.25, "neighbours": "6 O at 2.13 to 2.25 Å", "spin_on_each_atom": {"HSE06": -0.006, "DD-PBE0": -0.006, "r²SCAN": -0.006, "PBEsol": -0.005}, "spin_in_its_sphere_in_HSE06": {"s": -0.003, "p": -0.005, "d": -0.001}, "isotropic_a_MHz": {"HSE06": -66.6, "DD-PBE0": -65.8, "r²SCAN": -72.5, "PBEsol": -77.6}, "axial_b_MHz": {"HSE06": -2.42, "DD-PBE0": -2.39, "r²SCAN": -2.66, "PBEsol": -2.22}, "principal_values_in_HSE06_MHz": [-71.5, -65.3, -63.1], "axis_of_b_in_HSE06": "0.72 -0.65 -0.25", "quadrupole_coupling_eQVzz/h_MHz": {"HSE06": 167, "DD-PBE0": 166, "r²SCAN": 148, "PBEsol": 132}, "η_in_HSE06": 0.86}, {"nucleus": "¹¹⁵In", "count": 1, "place_Å": "2.76 2.78 -0.08", "from_the_nearest_atom_with_the_most_spin_Å": 2.29, "neighbours": "6 O at 2.06 to 2.29 Å", "spin_on_each_atom": {"HSE06": -0.005, "DD-PBE0": -0.005, "r²SCAN": -0.005, "PBEsol": -0.005}, "spin_in_its_sphere_in_HSE06": {"s": -0.002, "p": -0.005, "d": -0.001}, "isotropic_a_MHz": {"HSE06": -53.8, "DD-PBE0": -53.0, "r²SCAN": -58.8, "PBEsol": -70.0}, "axial_b_MHz": {"HSE06": -2.07, "DD-PBE0": -2.03, "r²SCAN": -2.2, "PBEsol": -1.91}, "principal_values_in_HSE06_MHz": [-58.0, -52.4, -51.1], "axis_of_b_in_HSE06": "0.64 0.23 0.74", "quadrupole_coupling_eQVzz/h_MHz": {"HSE06": 199, "DD-PBE0": 198, "r²SCAN": 181, "PBEsol": 171}, "η_in_HSE06": 0.96}, {"nucleus": "¹⁷O", "count": 1, "place_Å": "1.36 3.72 -3.76", "from_the_nearest_atom_with_the_most_spin_Å": 2.67, "neighbours": "4 In at 2.17 to 2.26 Å", "spin_on_each_atom": {"HSE06": 0.06, "DD-PBE0": 0.063, "r²SCAN": 0.087, "PBEsol": 0.11}, "spin_in_its_sphere_in_HSE06": {"s": 0.002, "p": 0.057}, "isotropic_a_MHz": {"HSE06": -11.4, "DD-PBE0": -11.1, "r²SCAN": -15.5, "PBEsol": -6.75}, "core's_part_of_a_in_HSE06_MHz": 9.36, "axial_b_MHz": {"HSE06": -11.2, "DD-PBE0": -11.6, "r²SCAN": -15.4, "PBEsol": -17.8}, "principal_values_in_HSE06_MHz": [-33.7, -0.5, -0.08], "axis_of_b_in_HSE06": "0.14 -0.66 0.73", "quadrupole_coupling_eQVzz/h_MHz": {"HSE06": -1.02, "DD-PBE0": -1.01, "r²SCAN": -0.97, "PBEsol": -1.18}, "η_in_HSE06": 0.78}, {"nucleus": "¹¹⁵In", "count": 1, "place_Å": "0.18 4.97 -5.23", "from_the_nearest_atom_with_the_most_spin_Å": 4.77, "neighbours": "6 O at 2.13 to 2.26 Å", "spin_on_each_atom": {"HSE06": 0.001, "DD-PBE0": 0.001, "r²SCAN": 0.001, "PBEsol": 0.002}, "spin_in_its_sphere_in_HSE06": {"s": -0.001, "d": 0.001}, "isotropic_a_MHz": {"HSE06": -25.8, "DD-PBE0": -26.0, "r²SCAN": -41.4, "PBEsol": -46.3}, "axial_b_MHz": {"HSE06": 1.44, "DD-PBE0": 1.53, "r²SCAN": 2.01, "PBEsol": 2.64}, "principal_values_in_HSE06_MHz": [-27.3, -27.1, -22.9], "axis_of_b_in_HSE06": "0.53 -0.59 0.61", "quadrupole_coupling_eQVzz/h_MHz": {"HSE06": -90.6, "DD-PBE0": -90.4, "r²SCAN": -86.5, "PBEsol": -88.7}, "η_in_HSE06": 0.77}, {"nucleus": "¹⁷O", "count": 1, "place_Å": "1.33 -0.97 -1.16", "from_the_nearest_atom_with_the_most_spin_Å": 2.98, "neighbours": "1 H at 2.05 Å and 3 In at 2.14 to 2.15 Å", "spin_on_each_atom": {"HSE06": 0.024, "DD-PBE0": 0.025, "r²SCAN": 0.044, "PBEsol": 0.06}, "spin_in_its_sphere_in_HSE06": {"s": 0.001, "p": 0.022}, "isotropic_a_MHz": {"HSE06": -4.49, "DD-PBE0": -4.41, "r²SCAN": -7.25, "PBEsol": -3.32}, "core's_part_of_a_in_HSE06_MHz": 3.58, "axial_b_MHz": {"HSE06": -4.55, "DD-PBE0": -4.73, "r²SCAN": -7.67, "PBEsol": -9.46}, "principal_values_in_HSE06_MHz": [-13.6, 0.25, -0.13], "axis_of_b_in_HSE06": "-0.05 1.00 -0.07", "quadrupole_coupling_eQVzz/h_MHz": {"HSE06": 2.72, "DD-PBE0": 2.72, "r²SCAN": 2.58, "PBEsol": 2.45}, "η_in_HSE06": 0.16}], "agreement_between_methods": {"about": "Each is against HSE06. The overlap is 1 − Σ|s − s′|/Σ(|s| + |s′|) over all atoms, and is 1 where their spins are the same. The counts and the mean are over the shells above that have a principal value of 5 MHz or more in HSE06, and the mean is of the changes' sizes, in the principal value whose axis lies nearest to that of HSE06's largest. DD-PBE0 has nearly HSE06's share of exact exchange in this host, so their agreement is little test.", "DD-PBE0": {"overlap_of_the_atoms'_spins": 0.99, "shells_with_the_same_sign_of_a": "7 of 7", "same_strongest_shell": true, "mean_change_in_the_largest_principal_value_percent": 1}, "r²SCAN": {"overlap_of_the_atoms'_spins": 0.9, "shells_with_the_same_sign_of_a": "7 of 7", "same_strongest_shell": true, "mean_change_in_the_largest_principal_value_percent": 28}, "PBEsol": {"overlap_of_the_atoms'_spins": 0.74, "shells_with_the_same_sign_of_a": "7 of 7", "same_strongest_shell": true, "mean_change_in_the_largest_principal_value_percent": 37}}, "host_crystal": {"space_group": "Ia-3", "primitive_cell_Å": ["5.0785 5.0785 5.0785", "5.0785 -5.0785 -5.0785", "-5.0785 5.0785 -5.0785"], "supercell_matrix": [[-1, 1, 0], [-1, -1, -2], [-1, -2, -1]], "nearest_image_Å": 14.4}, "run_times": ["a rough start in PBEsol or PBEsol+U, an HSE06 relaxation, and the couplings in HSE06 and then in the three other methods, in VASP (160 atoms): 8,526 s on 32 vCPUs (AMD EPYC)."]}